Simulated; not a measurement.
{"formula": "C20H15OPS2", "space_group": "P-1", "property": "relaxed structure and formation energy", "method": {"name": "r²SCAN+rVV10", "program": "dft", "known_error": "On molecular and organic crystals with hydrogen in our tests, none with a Hubbard U, it put 14 formation energies 0.1 eV per atom below their measured enthalpies, and made volumes 5% too small, on average. Its competing phases and elements may have used any of our builds. Put on one zero, their energies agreed within 0.13 meV per atom in nine of ten, but about one magnetic run in fifty ended in another state."}, "notes": ["The hull is built from a list of measured and predicted phases of these elements, in the same method. Most of those were relaxed by a learned potential and then loosely by DFT, which in a few left the potential's cell as it was.", "The formation energy leaves out zero-point energy, which matters with so much hydrogen.", "The cohesive energy is relative to free atoms, and not to free molecules.", "An organic compound can lie far above the hull and still keep, since its bonds change only over high barriers.", "The groups are judged by their atoms' distances, and leave out bonds to metals.", "A label such as C1 counts that element's sites, in the structure's order.", "Our list of phases has no other structure of this formula, so none was compared.", "In a crystal of molecules, the gap in r²SCAN+rVV10 was typically 35 to 45% narrower than by G₀W₀ in our tests."], "values": {"formation_energy_eV_per_atom": -0.028, "energy_above_hull_meV_per_atom": 188, "cohesive_energy_eV_per_atom": 5.2, "band_gap_eV": 2.32, "gap_is_direct": true, "least_direct_gap_eV": 2.32, "density_g_per_cm3": 1.49, "volume_Å3_per_atom": 10.45, "magnetic_order": "none", "covalent_groups_of_non_metals_per_formula_unit": {"C20H15OPS2": 1}, "dimensions_of_bonding": 0, "is_polar": false, "nearest_neighbours_Å": {"C–H": 1.08, "C–C": 1.37, "P–O": 1.5, "C–S": 1.71}, "neighbours": {"C1, C3, C4, C6, C9, C11, C12, C14, C15, C16, C17, C18, C19 and C20": "1 H at 1.08 to 1.09 Å and 2 C at 1.37 to 1.41 Å (C–C–C 113 to 121°)", "C2 and C5": "2 C at 1.38 to 1.44 Å (128° apart) and 1 S at 1.72 to 1.73 Å", "C7": "1 H at 1.08 Å, 1 C at 1.37 Å and 1 S at 1.71 Å (C–C–S 111°)", "C8": "1 C at 1.38 Å, 1 S at 1.72 Å and 1 P at 1.78 Å", "C10 and C13": "2 C at 1.40 Å (120° apart) and 1 P at 1.80 to 1.81 Å", "H1, H2, H3, H4, H5, H6, H7, H8, H9, H10, H11, H12, H13, H14 and H15": "1 C at 1.08 to 1.09 Å", "P": "1 O at 1.50 Å and 3 C (1 at 1.78, 1 at 1.80 and 1 at 1.81 Å)", "O": "1 P at 1.50 Å", "S1 and S2": "2 C at 1.71 to 1.73 Å (93° apart)"}, "lowest_mixture_of_other_formulas": [{"formula": "CH4", "space_group": "I-43m", "share_of_atoms": 0.427, "formation_energy_eV_per_atom": -0.258, "structure_is_from": "the Materials Project"}, {"formula": "C", "share_of_atoms": 0.419}, {"formula": "CH5PO3", "space_group": "P2_1/c", "share_of_atoms": 0.086, "formation_energy_eV_per_atom": -1.091, "structure_is_from": "the Materials Project"}, {"formula": "P2S7", "space_group": "P-1", "share_of_atoms": 0.038, "formation_energy_eV_per_atom": -0.174, "structure_is_from": "the Materials Project"}, {"formula": "P4S10", "space_group": "P-1", "share_of_atoms": 0.03, "formation_energy_eV_per_atom": -0.209, "structure_is_from": "the Materials Project"}], "energy_above_that_mixture_meV_per_atom": 188}, "structure": {"cell": {"a": 6.161, "b": 8.372, "c": 16.942, "alpha": 79.86, "beta": 83.43, "gamma": 71.66}, "sites": [["C", "2i", -0.0074, 0.3566, 0.1097], ["C", "2i", 0.0519, 0.2417, 0.9907], ["C", "2i", 0.0864, 0.186, 0.5769], ["C", "2i", 0.1285, 0.2902, 0.5074], ["C", "2i", 0.1606, 0.1626, 0.9217], ["C", "2i", 0.153, 0.2747, 0.052], ["C", "2i", 0.2297, 0.6141, 0.9072], ["C", "2i", 0.2432, 0.0295, 0.7968], ["C", "2i", 0.26, 0.6266, 0.6904], ["C", "2i", 0.2669, 0.0817, 0.6227], ["C", "2i", 0.2859, 0.4941, 0.2697], ["C", "2i", 0.3514, 0.2919, 0.4837], ["C", "2i", 0.3658, 0.7378, 0.7104], ["C", "2i", 0.3803, 0.4555, 0.691], ["C", "2i", 0.389, 0.1235, 0.8943], ["C", "2i", 0.4355, 0.049, 0.8235], ["C", "2i", 0.3929, 0.6054, 0.2883], ["C", "2i", 0.4052, 0.3224, 0.2704], ["C", "2i", 0.4917, 0.0809, 0.5982], ["C", "2i", 0.4681, 0.8137, 0.4714], ["H", "2i", -0.0126, 0.3709, 0.4721], ["H", "2i", 0.0385, 0.3935, 0.1619], ["H", "2i", 0.0861, 0.8158, 0.4031], ["H", "2i", 0.082, 0.6755, 0.6756], ["H", "2i", 0.1089, 0.5428, 0.2538], ["H", "2i", 0.2974, 0.3691, 0.6759], ["H", "2i", 0.3369, 0.2384, 0.0554], ["H", "2i", 0.2997, 0.7395, 0.2864], ["H", "2i", 0.3851, 0.5528, 0.874], ["H", "2i", 0.2943, 0.8159, 0.492], ["H", "2i", 0.3201, 0.2372, 0.2552], ["H", "2i", 0.3851, 0.3742, 0.43], ["H", "2i", 0.3649, 0.9997, 0.3674], ["H", "2i", 0.3955, 0.9871, 0.2071], ["H", "2i", 0.5172, 0.1494, 0.9244], ["P", "2i", 0.1861, 0.9539, 0.7117], ["O", "2i", 0.0622, 0.0332, 0.2854], ["S", "2i", -0.0056, 0.8964, 0.1401], ["S", "2i", 0.2432, 0.6861, 0.9943]], "relaxed_in": "r²SCAN+rVV10", "before_relaxation": {"source": "a measured one from the Crystallography Open Database", "space_group": "P-1", "cell": {"a": 6.235, "b": 8.597, "c": 17.503, "alpha": 79.99, "beta": 83.97, "gamma": 70.75}, "sites": [["C", "2i", 0.0002, 0.3371, 0.1036], ["C", "2i", 0.0509, 0.2386, 0.9849], ["C", "2i", 0.0735, 0.1935, 0.576], ["C", "2i", 0.1206, 0.2853, 0.5086], ["C", "2i", 0.1514, 0.1695, 0.9147], ["C", "2i", 0.1713, 0.262, 0.0479], ["C", "2i", 0.2132, 0.634, 0.9132], ["C", "2i", 0.2212, 0.0505, 0.7918], ["C", "2i", 0.2441, 0.6539, 0.6895], ["C", "2i", 0.2463, 0.0928, 0.6236], ["C", "2i", 0.3139, 0.4655, 0.2667], ["C", "2i", 0.3383, 0.2803, 0.4872], ["C", "2i", 0.3418, 0.7612, 0.7111], ["C", "2i", 0.3673, 0.4868, 0.6903], ["C", "2i", 0.3698, 0.1425, 0.8832], ["C", "2i", 0.4089, 0.0748, 0.8141], ["C", "2i", 0.4109, 0.5732, 0.2875], ["C", "2i", 0.434, 0.2999, 0.2676], ["C", "2i", 0.4642, 0.0904, 0.6018], ["C", "2i", 0.4913, 0.8144, 0.4671], ["H", "2i", 0.0032, 0.3518, 0.4772], ["H", "2i", 0.0365, 0.3639, 0.1487], ["H", "2i", 0.0762, 0.8018, 0.4098], ["H", "2i", 0.0947, 0.6939, 0.6744], ["H", "2i", 0.1643, 0.5056, 0.2518], ["H", "2i", 0.3003, 0.415, 0.6758], ["H", "2i", 0.3279, 0.2336, 0.0509], ["H", "2i", 0.3279, 0.6853, 0.2866], ["H", "2i", 0.3382, 0.5866, 0.8813], ["H", "2i", 0.3428, 0.8163, 0.4817], ["H", "2i", 0.3652, 0.2285, 0.254], ["H", "2i", 0.3697, 0.3424, 0.4409], ["H", "2i", 0.4172, 0.9748, 0.367], ["H", "2i", 0.4516, 0.951, 0.2137], ["H", "2i", 0.481, 0.1671, 0.9057], ["P", "2i", 0.1628, 0.9744, 0.7101], ["O", "2i", 0.0817, 0.01, 0.2877], ["S", "2i", 0.0035, 0.8911, 0.1423], ["S", "2i", 0.2343, 0.6914, 0.9977]]}}, "measured": ["Measured at an unlisted temperature: a = 6.235 Å, b = 8.597 Å, c = 17.503 Å, α = 79.99°, β = 83.97° and γ = 70.75° (Inorganic Chemistry, 2012; COD 4328294). The relaxed volume is 6.5% smaller. In the measured cell, the relaxed fractional coordinates put every atom but H within 0.27 Å of its measured place, and every H within 0.44 Å. A measured place of H is often rough, above all where it was found with X-rays, which hardly see H and put it too near the atom that it is bonded to. One C atom's nearest S in the measured crystal lies at 1.69 Å, and in the relaxed one those two lie 1.73 Å apart. Either the calculation or the measurement may be at fault, since published coordinates are often much less sure than the cell."], "notes_on_the_results": {"notes": ["DFT reaches this structure both by itself and after a learned potential has taken the relaxation's first steps. No distortion of lower symmetry was looked for, except any that an order of spins or orbitals brings, so the crystal may be unstable against one.", "Its volume ends 6% smaller than in the measured structure from which it began. The calculation leaves out thermal and zero-point expansion.", "The strongest bonds, judged by their lengths, form separate C₂₀H₁₅POS₂ groups, and the shortest contact between those is H–H at 2.09 Å. Between atoms other than H it is C–C at 3.34 Å.", "The formation energy is relative to graphite, H₂ molecules, black P (measured enthalpies usually start from red P or else from white P, which lies higher), O₂ molecules and orthorhombic S₈.", "No moments survive from a start with parallel spins.", "The band gap is direct, at the zone-boundary point k = (0, 0, 0.5). The valence bands are as high at Γ, to within 0.01 eV. Here k is in the reciprocal axes of the conventional cell."]}, "run_times": {"relaxation_and_ground_state": ["The learned potential PET-MAD, first guess at the structure, which DFT may not use (78 atoms): 65 s on 4 vCPUs (AMD EPYC).", "r²SCAN+rVV10 single point, 2 runs (78 atoms, 16 k-points, spin-polarised): 14 to 24 s each on 16 vCPUs.", "r²SCAN+rVV10 relaxation, 4 runs (78 atoms): from 12 s (12 k-points, 5 steps) to 2.1 min (16 k-points, 12 steps) on 16 vCPUs, summing to 3.4 min.", "r²SCAN+rVV10 single point with band energies, 2 runs (78 atoms, 16 k-points): 21 s (bands at 21 k-points) and 42 s (bands at 58 k-points) on 16 vCPUs (Intel Xeon).", "Together these used 86 vCPU-minutes."]}}